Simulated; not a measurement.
{"formula": "Cs2Ge3Br8", "space_group": "C2/m", "property": "band gap", "method": {"name": "HSE06, without phonons or spin–orbit coupling, but for the values that name the coupling", "program": "dft", "known_error": "In our tests on 31 oxides and halides of Zn, Cd, Ga, In, Ge, Sn or Sb, HSE06's gap was nearly always narrower than the measured one, by 0.55 eV on average."}, "notes": ["HSE06's band edges were sought on its k-mesh, at points where the ground state's bands lie at or near their edges, and where its own levels pointed to a narrower gap. So a place that symmetry doesn't fix is usually taken from those bands, and is only rough.", "Coordinates of k are in the reciprocal axes of the conventional cell."], "structure": {"cell": {"a": 17.075, "b": 8.019, "c": 7.289, "beta": 105.99}, "sites": [["Cs", "4i", 0.257, 0, 0.8169], ["Ge", "2a", 0, 0, 0], ["Ge", "4h", 0, 0.2554, 0.5], ["Br", "4i", 0.106, 0, 0.3738], ["Br", "4i", 0.4018, 0, 0.5562], ["Br", "8j", 0.0917, 0.2462, 0.8819]], "relaxed_in": "r²SCAN+rVV10", "starting_structure": "a calculated one from the Alexandria database"}, "values": {"band_gap_eV": 3.43, "gap_type": "indirect", "valence_top_at": "near k = (0.92, 0.39, 0.03)", "conduction_bottom_at": "zone-boundary point k = (1, 0, 0)", "least_direct_gap_eV": 3.5, "least_direct_gap_at": "zone-boundary point k = (1, 0, 0)", "band_gap_with_spin_orbit_eV": 3.4}, "ground_state": {"method": "r²SCAN+rVV10", "program": "dft", "energy_above_hull_meV_per_atom": 81, "band_gap_eV": 2.89, "magnetic_order": "none"}, "notes_on_the_results": {"notes": ["The gap with spin–orbit coupling is HSE06's, less the 0.03 eV that the coupling takes from the gap in r²SCAN on this structure."]}, "run_times": {"this_property": ["HSE06 single point with band energies (13 atoms, 30 k-points, bands at 8 k-points): 26 s on 32 vCPUs (Intel Xeon).", "r²SCAN single point, 2 runs (13 atoms): 11 s (24 k-points) and 18 s (80 k-points) on 4 vCPUs (Intel Xeon).", "r²SCAN single point with band energies, 2 runs (13 atoms, 24 k-points): 4 s (bands at 36 k-points) and 5 s (bands at 64 k-points) on 16 vCPUs (AMD EPYC).", "r²SCAN+SOC single point with band energies (13 atoms, 24 k-points, with a search for the band edges over many further k-points): 25 s on 16 vCPUs (Intel Xeon).", "Together these used 25 vCPU-minutes.", "Of these, the runs added for a study of the band edges with spin–orbit coupling (methods run: r²SCAN, r²SCAN+SOC) used 11 vCPU-minutes.", "A calculation may also rest on runs that weren't added for it."]}}